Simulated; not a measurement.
{"formula": "Zr4CuO2", "space_group": "Cmcm", "property": "surface energy and work function", "of": {"face": "(0 0 1)", "terminations": ["Zr, with O at 0.72 Å beneath it as cut", "O, with Zr at 0.50 Å beneath it as cut"]}, "method": {"name": "r²SCAN on a slab", "program": "dft", "known_error": "In our r²SCAN tests, work functions were 0.2 eV too low on average and up to 0.7 (37 faces of 16 crystals), and five elements' mean surface energies within 21% of measurement; compounds' are untested."}, "notes": ["The surface stress is rough: in our test on one face of a metal, it went from 0.8 to 1.9 N/m with the mesh and the thickness.", "The cut breaks 37.5 Zr–Zr (2.99 to 3.39 Å), 21.4 Zr–O (2.30 Å) and 5.4 Zr–Cu (3.12 Å) bonds per nm², for the two new faces together.", "The slab's two sides differ, so its energy and stress are their means, and any pair of numbers is in the order of the terminations.", "The slab is bare and stoichiometric. A learned potential (PET-OMat) chose its cut and starting positions, from which r²SCAN relaxed it, with its middle held. A reconstruction may have been missed, and no other thickness was tried.", "The remaining notes are on the crystal's structure and ground state.", "r²SCAN binds monovalent Cu in oxides too weakly against divalent Cu and the metal, by about 0.1 eV for each Cu atom in our test against measurement. So it makes Cu₂O unstable against CuO and Cu, though the real one is stable."], "values": {"mean_surface_energy_J_per_m2": 1.6, "work_function_eV": [3.46, 2.91], "mean_tensile_surface_stress_averaged_over_directions_N_per_m": 1.2, "outer_atoms_move_out_from_slab_middle_A": [{"Zr": -0.29}, {"O": -0.17}]}, "structure": {"cell": {"a": 3.395, "b": 11.008, "c": 11.356}, "sites": [["Zr", "4a", 0, 0, 0], ["Zr", "4c", 0, 0.4328, 0.25], ["Zr", "8f", 0, 0.2627, 0.6076], ["Cu", "4c", 0, 0.1177, 0.25], ["O", "8f", 0, 0.3752, 0.0635]], "relaxed_in": "r²SCAN", "starting_structure": "a calculated one from the Alexandria database", "slab": {"atoms": 14, "thickness_A": 11.4, "surface_cell": {"a": 3.39, "b": 5.76, "gamma": 72.9}}}, "ground_state": {"method": "r²SCAN", "program": "dft", "energy_above_hull_meV_per_atom": 52, "magnetic_order": "none"}, "notes_on_the_results": {"notes": ["Another cut of this face gives 1.63 J/m²."]}, "run_times": {"this_property": ["The learned potential PET-OMat, first guess at the structure, which DFT may not use (14 atoms): 11 s on 4 vCPUs (AMD EPYC).", "The learned potential PET-OMat, screening and relaxations of candidate slabs, 3 runs (at most 112 atoms): from 44 s (1 face) to 6.4 min (14 faces) on 16 vCPUs (AMD EPYC), summing to 7.9 min.", "r²SCAN relaxation in a fixed cell (70 atoms, 20 k-points, cell with vacuum, 7 steps): 2.4 min on 16 vCPUs (AMD EPYC).", "r²SCAN relaxation in a fixed cell (14 atoms, 121 k-points, cell with vacuum, 6 steps): 4 s on one H100 GPU.", "r²SCAN single point (70 atoms, 40 k-points, cell with vacuum): 5 s on one H100 GPU.", "r²SCAN single point, 2 runs (14 atoms): 70 s (1,080 k-points) and 2.4 min (256 k-points, cell with vacuum) on 4 vCPUs (Intel Xeon).", "r²SCAN single point (14 atoms, 1,536 k-points): 22 s on 16 vCPUs (AMD EPYC).", "r²SCAN relaxation in a fixed cell, 2 runs (cell with vacuum): 62 s (28 atoms, 44 k-points, 7 steps) and 3.0 min (98 atoms, 16 k-points, 6 steps) on 16 vCPUs (AMD EPYC).", "r²SCAN single point, 4 runs: from 34 s (28 atoms, 80 k-points, cell with vacuum) to 90 s (14 atoms, 975 k-points) on 16 vCPUs (AMD EPYC), summing to 4.4 min.", "Together these used 5.3 vCPU-hours and 9 s of an H100.", "These runs were for 4 cuts of its faces together."]}}